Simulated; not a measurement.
{"formula": "CaYAlO4", "space_group": "I4mm", "property": "Pockels effect", "method": {"name": "r²SCAN perturbation theory for χ⁽²⁾, the Raman tensors, the Born charges and the vibrations at Γ, in a clamped cell at 0 K and at low optical frequency", "program": "The DFT code, with our own scripts for combining those by Veithen, Gonze and Ghosez's formula", "known_error": "In our tests on ten bulk crystals with gaps over 1.5 eV in r²SCAN, a main entry was typically 16% from the measured one and 0.6 to 1.3 times it, but three or four times off against films of AlN and GaN, and other entries were rougher."}, "notes": ["r is in Voigt's notation, with x, y and z along a, b and c. Symmetry gives the entries that aren't listed, and all change sign in the inverted crystal.", "Each largest value is over all polarisations of the light and directions of the field. The field's sense, which isn't given, is the one that makes r positive, and its parts' signs follow that.", "A field E changes the refractive index n by −n³rE/2.", "The remaining notes are on the crystal's structure and ground state.", "The gap in r²SCAN is typically 20 to 30% too narrow, by our tests."], "structure": {"cell": {"a": 3.639, "c": 11.803}, "sites": [["Ca", "2a", 0, 0, 0], ["Y", "2a", 0, 0, 0.2847], ["Al", "2a", 0, 0, 0.6378], ["O", "2a", 0, 0, 0.4735], ["O", "2a", 0, 0, 0.8108], ["O", "4b", 0, 0.5, 0.1487]], "relaxed_in": "r²SCAN", "starting_structure": "a calculated one from the Materials Project"}, "values": {"largest_r_pm_per_V": 2.8, "largest_n3r_pm_per_V": 21.5, "largest_n3r_over_the_permittivity_along_the_field_pm_per_V": 1.37, "of_the_largest_r": {"light_polarised": "along c", "field": "along c", "electrons_part_pm_per_V": 0.68, "ions_part_pm_per_V": 2.11, "clamped_permittivity_along_the_field": 15.7, "vibrations_that_give_most": [{"frequency_cm-1": 285, "part_pm_per_V": 1.13, "kinetic_energy": "37% on O, 25% on Y, 24% on Al and 13% on Ca"}, {"frequency_cm-1": 366, "part_pm_per_V": 0.75, "kinetic_energy": "56% on Al and 41% on O"}]}, "r_pm_per_V": {"r33": -2.8, "r13": 0.67, "r51": -0.41}, "electrons_parts_pm_per_V": {"r33": -0.68, "r13": 0.38, "r51": 0.37}, "ions_parts_pm_per_V": {"r33": -2.11, "r13": 0.3, "r51": -0.78}, "refractive_indices_for_light_polarised": {"across c": 1.943, "along c": 1.974}}, "measured": ["Measured on CaYAlO4 (I4/mmm): refractive index 1.929 (at 589 nm, greatest principal value).", "Measured on CaYAlO4 (I4/mmm): refractive index 1.9077 (at 589 nm, middle principal value)."], "ground_state": {"method": "r²SCAN", "program": "dft", "energy_above_hull_meV_per_atom": 16, "magnetic_order": "none"}, "notes_on_the_results": {"notes": ["The electrons' response keeps r²SCAN's own gap, which is about 4.4 eV on its k-mesh, though a mesh can miss the band edges. The cell is clamped, as above its acoustic resonances, so the part that a piezoelectric strain adds is left out.", "The product n³r is largest for about the same light and field as r.", "The ratio of n³r to the clamped permittivity along the field is largest for about the same light and field as r."]}, "run_times": {"this_property": ["r²SCAN DFPT Raman tensors and χ⁽²⁾ with their ground state (7 atoms, 5×5×5 k-mesh, 6×6×6 k-mesh for the density and further k-points of its own for the field's response): 13 s on 16 vCPUs (AMD EPYC).", "r²SCAN DFPT Γ-point phonons, permittivity and Born charges with their ground state (7 atoms, 147 k-points, further k-points of its own for the field's response): 22 s on 4 vCPUs (AMD EPYC).", "Together these used 4.9 vCPU-minutes."]}}